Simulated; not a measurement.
{"formula": "Rb2GeBr4", "space_group": "I4/mmm", "property": "refractive index and optical absorption", "method": {"name": "r²SCAN+rVV10 by independent particles, moved to HSE06's gap, without excitons, local fields, phonons or spin–orbit coupling", "program": "dft", "known_error": "In our tests on 54 crystals with direct gaps over 1.2 eV, it missed the refractive index measured below the gap by 3% on average, while Abbe numbers were about a quarter too high, and absorption near the edge was often only half the measured."}, "notes": ["The onsets share the error of HSE06's gap. In our tests on 31 oxides and halides of Zn, Cd, Ga, In, Ge, Sn or Sb, HSE06's gap was nearly always narrower than the measured one, by 0.55 eV on average.", "Coordinates of k are in the reciprocal axes of the conventional cell.", "The remaining notes are on the crystal's structure and ground state.", "The gap of a halide in r²SCAN+rVV10 is typically 25 to 35% too narrow, by our tests."], "caution": "Some of these results are doubtful; see the notes after them.", "structure": {"cell": {"a": 5.405, "c": 17.09}, "sites": [["Rb", "4e", 0, 0, 0.3605], ["Ge", "2a", 0, 0, 0], ["Br", "4c", 0, 0.5, 0], ["Br", "4e", 0, 0, 0.1637]], "relaxed_in": "r²SCAN+rVV10", "starting_structure": "a calculated one from the Open Quantum Materials Database"}, "values": {"refractive_index_at_long_wavelengths": 2.2, "electronic_permittivity": 4.86, "refractive_index_at_589_nm": 2.28, "refractive_index_at_589_nm_by_polarisation": {"across c": 2.4, "along c": 2.03}, "birefringence_at_long_wavelengths": 0.386, "birefringence_at_589_nm": 0.376, "abbe_number": null, "onset_of_direct_absorption_at_1_per_μm_eV": 1.55, "onset_above_band_gap_eV": 0.0, "onset_of_direct_absorption_at_10_per_μm_eV": 1.95, "direct_absorption_at_589_nm_per_μm": 10, "efficiency_of_an_ideal_solar_cell_0.5_μm_thick_by_direct_absorption_percent": 31.2}, "ground_state": {"method": "r²SCAN+rVV10", "program": "dft", "energy_above_hull_meV_per_atom": 28, "magnetic_order": "none"}, "notes_on_the_results": {"notes": ["Every transition is moved up by 0.36 eV, which makes the least direct gap 1.55 eV, as in HSE06. That is also its band gap.", "The transition across r²SCAN+rVV10's least direct gap, at the zone-boundary point k = (0.5, 0.5, 0), is allowed: its Kane energy 2|p|²/m is 4.49 eV, as a mean over polarisations (6.7 across c and 0.00 along c). Another strong transition lies only 0.07 eV higher, and isn't counted.", "Some polarisation reaches 1 per μm at 1.55 eV, and at 3.10 eV all of them do, a spread of 1.55 eV. By axis, it is first reached at 1.55 eV across c and 3.10 eV along c.", "Up to 9 eV, the mean ε₂, smoothed by 0.1 eV, has 6 peaks, of which the lowest in energy and the most prominent are 2.7 at 1.8 eV, 4.4 at 3.1 eV, 3.7 at 5.4 eV and 3.4 at 5.9 eV.", "Light of 589 nm lies above the direct gap, so the index there is the real part of a complex one, which we haven't tested and which can change fast with the wavelength. The mean index doesn't rise from 656 nm to 486, where it is 2.35 and 2.26, so it has no Abbe number.", "The mean indices, the absorption, its onsets and the efficiency are from n and k averaged over the three principal polarisations, whose permittivities are the eigenvalues of the complex tensor. The electronic permittivity is the mean of those eigenvalues in the static limit, and so needn't be the mean index squared. At 589 nm the three polarisations have indices of 2.03, 2.40 and 2.40, and coefficients 4πk/λ of under 0.01, 16 and 16 per μm. Where the polarisations differ much, a real film or powder can be far from their mean, depending on its grains' size and orientation.", "Sunlight (AM1.5G) offers 27.1 mA/cm² above the band gap of 1.55 eV, of which a film 500 nm thick on a mirror, with no reflection at its front, absorbs 27.0. With only the radiative loss of a perfect absorber with that gap, a film's efficiency would be 31.2%.", "Spin–orbit coupling, which is left out, narrows the band gap by 0.07 eV, and may move the onsets by as much."]}, "run_times": {"this_property": ["HSE06 single point with band energies (7 atoms, 75 k-points, bands at 2 k-points): 14 s on 16 vCPUs (Intel Xeon).", "r²SCAN+rVV10 single point with independent-particle optics (7 atoms, 75 k-points, 73 bands, k·p interpolation between the k-points): 21 s on 4 vCPUs (Intel Xeon).", "r²SCAN+rVV10 single point with independent-particle optics (7 atoms, 75 k-points, 1 k-point for the optics, 13 empty bands): 14 s on 4 vCPUs (Intel Xeon).", "Together these used 6.1 vCPU-minutes."]}}